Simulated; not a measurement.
{"formula": "Ho(IO3)3", "space_group": "P2_1/c", "property": "electric field gradients and quadrupole couplings", "method": {"name": "r²SCAN", "program": "our DFT code", "known_error": "In our tests on 74 crystals, 83 quadrupole couplings of various elements lay typically 10% from the measured ones, and within 25% four times in five, though small ones can be far off."}, "notes": ["The gradients are for atoms at rest. Vzz is the tensor's principal value of largest size. A coupling is the size of eQVzz/h, for the isotope's tabulated quadrupole moment Q (Stone, IAEA, INDC(NDS)-0833, 2021). A site's number counts its element's sites in the structure's order.", "Spin–orbit coupling is left out, which can move the gradients at and beside I. In our tests it moved some heavy elements' by next to nothing, and Bi's in Bi₂Se₃ by over half.", "Any hyperfine field from the 4f moments of Ho is left out.", "The remaining notes are on the crystal's structure and ground state.", "Ho is calculated as trivalent, with its 4f electrons held in the core, so their moment and levels are left out. Its PAW file is pslibrary's, regenerated with an added f projector that was set by agreement with VASP.", "The gap in r²SCAN is usually too narrow, but the 4f levels that are left out, above all Pr's and Tb's, can really lie inside a wide gap, and make the real one narrower still.", "The ground state's values with spin–orbit coupling are our DFT code's without it, plus the changes that VASP finds in r²SCAN, since our DFT code can't add it with our PAW files that hold 4f electrons in the core."], "structure": {"cell": {"a": 8.698, "b": 6.042, "c": 16.478, "beta": 114.65}, "sites": [["Ho", "4e", 0.1477, 0.2119, 0.1048], ["I", "4e", 0.0766, 0.1883, 0.358], ["I", "4e", 0.3544, 0.6497, 0.5206], ["I", "4e", 0.4183, 0.5981, 0.8012], ["O", "4e", 0.0572, 0.0546, 0.6849], ["O", "4e", 0.0913, 0.6047, 0.6687], ["O", "4e", 0.1232, 0.1324, 0.4733], ["O", "4e", 0.1255, 0.6309, 0.4871], ["O", "4e", 0.3423, 0.1746, 0.256], ["O", "4e", 0.3448, 0.5852, 0.8895], ["O", "4e", 0.3517, 0.0638, 0.9405], ["O", "4e", 0.3621, 0.0138, 0.6372], ["O", "4e", 0.3905, 0.026, 0.1171]], "relaxed_in": "r²SCAN", "starting_structure": "a calculated one from the Materials Project"}, "values": {"sites": {"Ho": {"Vzz_1e21_V_per_m2": null}, "I1": {"Vzz_1e21_V_per_m2": -56.4, "asymmetry": 0.09, "Vzz_axis": "at 53° to its shortest bond (to O)", "isotope": "127I", "quadrupole_coupling_size_MHz": 939, "highest_NQR_line_MHz": 281}, "I2": {"Vzz_1e21_V_per_m2": -58.0, "asymmetry": 0.17, "Vzz_axis": "at 58° to its shortest bond (to O)", "isotope": "127I", "quadrupole_coupling_size_MHz": 966, "highest_NQR_line_MHz": 288}, "I3": {"Vzz_1e21_V_per_m2": -53.7, "asymmetry": 0.05, "Vzz_axis": "at 57° to its shortest bond (to O)", "isotope": "127I", "quadrupole_coupling_size_MHz": 893, "highest_NQR_line_MHz": 268}, "O1": {"Vzz_1e21_V_per_m2": 13.5, "asymmetry": 0.1, "isotope": "17O", "quadrupole_coupling_size_MHz": 8.33, "highest_NQR_line_MHz": 2.49}, "O2": {"Vzz_1e21_V_per_m2": 13.3, "asymmetry": 0.25, "isotope": "17O", "quadrupole_coupling_size_MHz": 8.24, "highest_NQR_line_MHz": 2.44}, "O3": {"Vzz_1e21_V_per_m2": 15.2, "asymmetry": 0.14, "isotope": "17O", "quadrupole_coupling_size_MHz": 9.41, "highest_NQR_line_MHz": 2.81}, "O4": {"Vzz_1e21_V_per_m2": 13.9, "asymmetry": 0.23, "isotope": "17O", "quadrupole_coupling_size_MHz": 8.61, "highest_NQR_line_MHz": 2.55}, "O5": {"Vzz_1e21_V_per_m2": 14.8, "asymmetry": 0.02, "isotope": "17O", "quadrupole_coupling_size_MHz": 9.15, "highest_NQR_line_MHz": 2.74}, "O6": {"Vzz_1e21_V_per_m2": 14.5, "asymmetry": 0.19, "isotope": "17O", "quadrupole_coupling_size_MHz": 8.96, "highest_NQR_line_MHz": 2.67}, "O7": {"Vzz_1e21_V_per_m2": 14.3, "asymmetry": 0.43, "isotope": "17O", "quadrupole_coupling_size_MHz": 8.85, "highest_NQR_line_MHz": 2.57}, "O8": {"Vzz_1e21_V_per_m2": 14.4, "asymmetry": 0.07, "isotope": "17O", "quadrupole_coupling_size_MHz": 8.89, "highest_NQR_line_MHz": 2.66}, "O9": {"Vzz_1e21_V_per_m2": 14.0, "asymmetry": 0.04, "isotope": "17O", "quadrupole_coupling_size_MHz": 8.68, "highest_NQR_line_MHz": 2.6}}}, "ground_state": {"method": "r²SCAN", "program": "our DFT code", "energy_above_hull_meV_per_atom": 0, "magnetic_order_without_4f_moments": "none"}, "notes_on_the_results": {"notes": ["In 10²¹ V/m², Vzz comes out as +11.3 (asymmetry 0.63) at Ho. That isn't given as a value, since the 4f electrons are frozen as a round shell, which leaves out their own gradient.", "By Löwdin's projections, I1's p orbital along the axis of Vzz holds 1.15 electrons, and the two across it 0.82 each on average; I2's p orbital along the axis of Vzz holds 1.15 electrons, and the two across it 0.83 each on average; I3's p orbital along the axis of Vzz holds 1.17 electrons, and the two across it 0.84 each on average. These counts move charge from anions to cations, so they compare only between sites with like neighbours, and to about 0.03 electron. In our tests such counts followed large changes of a gradient, but not always those of about 10%."]}, "run_times": {"this_property": ["Our DFT code, r²SCAN single point with electric field gradients (52 atoms, 48 k-points): 49 s on 16 vCPUs (AMD EPYC).", "Our DFT code, r²SCAN single point (52 atoms, 48 k-points): 56 s on 16 vCPUs (AMD EPYC).", "Together these used 28 vCPU-minutes."]}}